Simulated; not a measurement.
{"formula": "ZrI5", "space_group": "P-1", "property": "electric field gradients and quadrupole couplings", "method": {"name": "r²SCAN+rVV10", "program": "dft", "known_error": "In our tests on 74 crystals, 83 quadrupole couplings of various elements lay typically 10% from the measured ones, and within 25% four times in five, though small ones can be far off."}, "notes": ["The gradients are for atoms at rest. Vzz is the tensor's principal value of largest size. A coupling is the size of eQVzz/h, for the isotope's tabulated quadrupole moment Q (Stone, IAEA, INDC(NDS)-0833, 2021). A site's number counts its element's sites in the structure's order.", "Spin–orbit coupling is left out, which can move the gradients at and beside I. In our tests it moved some heavy elements' by next to nothing, and Bi's in Bi₂Se₃ by over half.", "The remaining notes are on the crystal's structure and ground state.", "With spin–orbit coupling a gap in r²SCAN+rVV10 is usually too narrow, so it needn't be nearer the real one than the gap without."], "caution": "Some of these results are doubtful; see the notes after them.", "values": {"sites": {"Zr": {"Vzz_1e21_V_per_m2": -6.95, "asymmetry": 0.97, "isotope": "91Zr", "quadrupole_coupling_size_MHz": 29.6, "highest_NQR_line_MHz": 7.85}, "I1": {"Vzz_1e21_V_per_m2": -28.4, "asymmetry": 0.29, "Vzz_axis": "at 89° to its shortest bond (to Zr)", "isotope": "127I", "quadrupole_coupling_size_MHz": 473, "highest_NQR_line_MHz": 140}, "I2": {"Vzz_1e21_V_per_m2": 98.1, "asymmetry": 0.49, "Vzz_axis": "towards a neighbouring I", "isotope": "127I", "quadrupole_coupling_size_MHz": 1632, "highest_NQR_line_MHz": 470}, "I3": {"Vzz_1e21_V_per_m2": 17.0, "asymmetry": 0.45, "Vzz_axis": "at 12° to its shortest bond (to Zr)", "isotope": "127I", "quadrupole_coupling_size_MHz": 283, "highest_NQR_line_MHz": 81.8}, "I4": {"Vzz_1e21_V_per_m2": -13.4, "asymmetry": 0.87, "Vzz_axis": "at 87° to its shortest bond (to Zr)", "isotope": "127I", "quadrupole_coupling_size_MHz": 222, "highest_NQR_line_MHz": 60.1}, "I5": {"Vzz_1e21_V_per_m2": 29.3, "asymmetry": 0.83, "Vzz_axis": "at 43° to its shortest bond (to Zr)", "isotope": "127I", "quadrupole_coupling_size_MHz": 488, "highest_NQR_line_MHz": 133}}}, "structure": {"cell": {"a": 8.302, "b": 7.515, "c": 9.571, "alpha": 76.9, "beta": 66.19, "gamma": 71.93}, "sites": [["Zr", "2i", 0.1092, 0.1477, 0.2744], ["I", "2i", 0.0628, 0.1887, 0.5784], ["I", "2i", 0.1728, 0.0426, 0.9589], ["I", "2i", 0.2332, 0.6447, 0.7096], ["I", "2i", 0.2859, 0.4239, 0.1413], ["I", "2i", 0.435, 0.8541, 0.245]], "relaxed_in": "r²SCAN+rVV10", "starting_structure": "a calculated one from the Alexandria database"}, "ground_state": {"method": "r²SCAN+rVV10", "program": "dft", "energy_above_hull_meV_per_atom": 64, "magnetic_order": "none"}, "notes_on_the_results": {"notes": ["By Löwdin's projections, I1's p orbital along the axis of Vzz holds 1.85 electrons, and the two across it 1.68 each on average; I2's p orbital along the axis of Vzz holds 1.25 electrons, and the two across it 1.86 each on average; I5's p orbital along the axis of Vzz holds 1.62 electrons, and the two across it 1.82 each on average. These counts move charge from anions to cations, so they compare only between sites with like neighbours, and to about 0.03 electron. In our tests such counts followed large changes of a gradient, but not always those of about 10%.", "Where the asymmetry is near 1, Vzz's sign and axis say little.", "The remaining notes are on the crystal's structure and ground state.", "At its size, the gap in r²SCAN+rVV10 is typically 20 to 40% too narrow, by our tests, and can be under half the real one."]}, "run_times": {"this_property": ["r²SCAN+rVV10 single point with electric field gradients (12 atoms, 80 k-points): 29 s on 16 vCPUs (Intel Xeon).", "r²SCAN+rVV10 single point (12 atoms, 80 k-points): 39 s on 16 vCPUs (Intel Xeon).", "Together these used 18 vCPU-minutes."]}}